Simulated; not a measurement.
{"formula": "C14H11EuN2O11", "space_group": "P-1", "property": "electric field gradients and quadrupole couplings", "method": {"name": "r²SCAN+rVV10", "program": "dft", "known_error": "In our tests on 74 crystals, none a known magnet or with a U, 83 quadrupole couplings lay typically 10% from the measured ones, but small ones can be far off, and in four salts with nearly degenerate d orbitals Fe's Mössbauer splittings were mostly 1.6 to 3 times too large."}, "notes": ["The gradients are for atoms at rest. Vzz is the tensor's principal value of largest size. A coupling is the size of eQVzz/h, for the isotope's tabulated quadrupole moment Q (Stone, IAEA, INDC(NDS)-0833, 2021). A site's number counts its element's sites in the structure's order.", "Spin–orbit coupling is left out, which can move the gradients at and beside Eu. In our tests it moved some heavy elements' by next to nothing, and Bi's in Bi₂Se₃ by over half.", "The gradients are those of the magnetic state, whose order, uneven filling of the orbitals or slight distortion can give a site a gradient or an asymmetry that the structure's symmetry forbids. Where it makes a site's atoms differ, the largest is given. An NQR line leaves out the hyperfine field of that order, which would split it.", "Our tests had no ²H, and no ¹⁴N in a molecule. Where water or a CH₃, NH₃ or NH₄ group turns, a measured coupling is an average, and can be far smaller.", "The remaining notes are on the crystal's structure and ground state.", "r²SCAN puts Eu's filled 4f levels too high, which narrows the gap of a compound of divalent Eu or closes it, and its volume can be 5% too small. It also binds trivalent Eu too weakly, by about 0.6 eV for each Eu atom beyond its usual error, in our test against measurement.", "Beside the open 4f shell of trivalent Ce, Eu or Yb, the gap in r²SCAN+rVV10 usually opens at the 4f levels, and was 4 to 8 times too narrow in our tests on five oxides.", "r²SCAN+rVV10 can choose the wrong magnetic order, or give one to a crystal that really has none."], "caution": "Some of these results are doubtful; see the notes after them.", "values": {"sites": {"N1": {"Vzz_1e21_V_per_m2": -8.68, "asymmetry": 0.21, "Vzz_axis": "at 59° to its shortest bond (to C)", "isotope": "14N", "quadrupole_coupling_size_MHz": 4.29, "highest_NQR_line_MHz": 3.44}, "N2": {"Vzz_1e21_V_per_m2": -8.48, "asymmetry": 0.18, "Vzz_axis": "at 58° to its shortest bond (to C)", "isotope": "14N", "quadrupole_coupling_size_MHz": 4.19, "highest_NQR_line_MHz": 3.33}, "H1": {"Vzz_1e21_V_per_m2": 3.82, "asymmetry": 0.13, "isotope": "2H", "quadrupole_coupling_size_MHz": 0.264, "highest_NQR_line_MHz": 0.206}, "H2": {"Vzz_1e21_V_per_m2": 3.44, "asymmetry": 0.14, "isotope": "2H", "quadrupole_coupling_size_MHz": 0.238, "highest_NQR_line_MHz": 0.187}, "H3": {"Vzz_1e21_V_per_m2": 2.82, "asymmetry": 0.02, "isotope": "2H", "quadrupole_coupling_size_MHz": 0.195, "highest_NQR_line_MHz": 0.147}, "H4": {"Vzz_1e21_V_per_m2": 3.76, "asymmetry": 0.11, "isotope": "2H", "quadrupole_coupling_size_MHz": 0.26, "highest_NQR_line_MHz": 0.202}, "H5": {"Vzz_1e21_V_per_m2": 1.75, "asymmetry": 0.18, "isotope": "2H", "quadrupole_coupling_size_MHz": 0.121, "highest_NQR_line_MHz": 0.096}, "H6": {"Vzz_1e21_V_per_m2": 3.21, "asymmetry": 0.1, "isotope": "2H", "quadrupole_coupling_size_MHz": 0.222, "highest_NQR_line_MHz": 0.172}, "H7": {"Vzz_1e21_V_per_m2": 2.78, "asymmetry": 0.11, "isotope": "2H", "quadrupole_coupling_size_MHz": 0.192, "highest_NQR_line_MHz": 0.15}, "H8": {"Vzz_1e21_V_per_m2": 3.33, "asymmetry": 0.12, "isotope": "2H", "quadrupole_coupling_size_MHz": 0.23, "highest_NQR_line_MHz": 0.18}, "H9": {"Vzz_1e21_V_per_m2": 2.92, "asymmetry": 0.03, "isotope": "2H", "quadrupole_coupling_size_MHz": 0.202, "highest_NQR_line_MHz": 0.153}, "H10": {"Vzz_1e21_V_per_m2": 2.85, "asymmetry": 0.04, "isotope": "2H", "quadrupole_coupling_size_MHz": 0.197, "highest_NQR_line_MHz": 0.15}, "H11": {"Vzz_1e21_V_per_m2": 2.76, "asymmetry": 0.04, "isotope": "2H", "quadrupole_coupling_size_MHz": 0.19, "highest_NQR_line_MHz": 0.145}, "Eu": {"Vzz_1e21_V_per_m2": null}, "C1": {"Vzz_1e21_V_per_m2": 3.44, "asymmetry": 0.24}, "C2": {"Vzz_1e21_V_per_m2": 2.38, "asymmetry": 0.64}, "C3": {"Vzz_1e21_V_per_m2": 2.34, "asymmetry": 0.6}, "C4": {"Vzz_1e21_V_per_m2": 2.7, "asymmetry": 0.33}, "C5": {"Vzz_1e21_V_per_m2": 3.54, "asymmetry": 0.71}, "C6": {"Vzz_1e21_V_per_m2": 2.39, "asymmetry": 0.44}, "C7": {"Vzz_1e21_V_per_m2": 4.01, "asymmetry": 0.11}, "C8": {"Vzz_1e21_V_per_m2": 2.62, "asymmetry": 0.72}, "C9": {"Vzz_1e21_V_per_m2": 3.49, "asymmetry": 0.41}, "C10": {"Vzz_1e21_V_per_m2": 2.67, "asymmetry": 0.73}, "C11": {"Vzz_1e21_V_per_m2": 3.47, "asymmetry": 0.07}, "C12": {"Vzz_1e21_V_per_m2": 3.58, "asymmetry": 0.31}, "C13": {"Vzz_1e21_V_per_m2": 3.83, "asymmetry": 0.11}, "C14": {"Vzz_1e21_V_per_m2": 3.44, "asymmetry": 0.09}, "O1": {"Vzz_1e21_V_per_m2": -14.4, "asymmetry": 0.72, "isotope": "17O", "quadrupole_coupling_size_MHz": 8.92, "highest_NQR_line_MHz": 2.47}, "O2": {"Vzz_1e21_V_per_m2": -12.8, "asymmetry": 0.6, "isotope": "17O", "quadrupole_coupling_size_MHz": 7.9, "highest_NQR_line_MHz": 2.23}, "O3": {"Vzz_1e21_V_per_m2": -12.2, "asymmetry": 0.63, "isotope": "17O", "quadrupole_coupling_size_MHz": 7.54, "highest_NQR_line_MHz": 2.12}, "O4": {"Vzz_1e21_V_per_m2": -14.7, "asymmetry": 0.18, "isotope": "17O", "quadrupole_coupling_size_MHz": 9.1, "highest_NQR_line_MHz": 2.71}, "O5": {"Vzz_1e21_V_per_m2": -11.2, "asymmetry": 0.98, "isotope": "17O", "quadrupole_coupling_size_MHz": 6.93, "highest_NQR_line_MHz": 1.84}, "O6": {"Vzz_1e21_V_per_m2": -10.5, "asymmetry": 0.97, "isotope": "17O", "quadrupole_coupling_size_MHz": 6.48, "highest_NQR_line_MHz": 1.72}, "O7": {"Vzz_1e21_V_per_m2": -11.0, "asymmetry": 0.89, "isotope": "17O", "quadrupole_coupling_size_MHz": 6.82, "highest_NQR_line_MHz": 1.84}, "O8": {"Vzz_1e21_V_per_m2": 12.0, "asymmetry": 0.21, "isotope": "17O", "quadrupole_coupling_size_MHz": 7.4, "highest_NQR_line_MHz": 2.2}, "O9": {"Vzz_1e21_V_per_m2": -12.6, "asymmetry": 0.8, "isotope": "17O", "quadrupole_coupling_size_MHz": 7.82, "highest_NQR_line_MHz": 2.14}, "O10": {"Vzz_1e21_V_per_m2": -14.4, "asymmetry": 0.2, "isotope": "17O", "quadrupole_coupling_size_MHz": 8.89, "highest_NQR_line_MHz": 2.64}, "O11": {"Vzz_1e21_V_per_m2": -13.1, "asymmetry": 0.38, "isotope": "17O", "quadrupole_coupling_size_MHz": 8.08, "highest_NQR_line_MHz": 2.36}}}, "structure": {"cell": {"a": 8.987, "b": 9.254, "c": 9.188, "alpha": 85.96, "beta": 90.05, "gamma": 85.15}, "sites": [["N", "2i", 0.1243, 0.1658, 0.1656], ["N", "2i", 0.135, 0.8787, 0.724], ["H", "2i", 0.0153, 0.6636, 0.526], ["H", "2i", 0.132, 0.4026, 0.4152], ["H", "2i", 0.3031, 0.245, 0.6788], ["H", "2i", 0.3225, 0.6727, 0.0614], ["H", "2i", 0.3231, 0.5865, 0.3315], ["H", "2i", 0.3142, 0.5068, 0.5381], ["H", "2i", 0.4016, 0.3865, 0.4449], ["H", "2i", 0.4185, 0.6471, 0.9263], ["H", "2i", 0.4368, 0.024, 0.5828], ["H", "2i", 0.461, 0.883, 0.1829], ["H", "2i", 0.4926, 0.1433, 0.1002], ["Eu", "2i", 0.0903, 0.6283, 0.8489], ["C", "2i", 0.0535, 0.2663, 0.8261], ["C", "2i", 0.0532, 0.9991, 0.7588], ["C", "2i", 0.1044, 0.0275, 0.2071], ["C", "2i", 0.1172, 0.1332, 0.7549], ["C", "2i", 0.2227, 0.7788, 0.3028], ["C", "2i", 0.2282, 0.9236, 0.2226], ["C", "2i", 0.2557, 0.141, 0.6884], ["C", "2i", 0.26, 0.2062, 0.1332], ["C", "2i", 0.2715, 0.3666, 0.0988], ["C", "2i", 0.2699, 0.8868, 0.6656], ["C", "2i", 0.3309, 0.0184, 0.6372], ["C", "2i", 0.3517, 0.7449, 0.6298], ["C", "2i", 0.3669, 0.9642, 0.1768], ["C", "2i", 0.3848, 0.1074, 0.1315], ["O", "2i", 0.0363, 0.3695, 0.3866], ["O", "2i", 0.0429, 0.7493, 0.0766], ["O", "2i", 0.1081, 0.3833, 0.7859], ["O", "2i", 0.1365, 0.7595, 0.4035], ["O", "2i", 0.1473, 0.4444, 0.0741], ["O", "2i", 0.2937, 0.6294, 0.6757], ["O", "2i", 0.3143, 0.4605, 0.4446], ["O", "2i", 0.3246, 0.6796, 0.2625], ["O", "2i", 0.3235, 0.6961, 0.9565], ["O", "2i", 0.3955, 0.4141, 0.0976], ["O", "2i", 0.4682, 0.7505, 0.5571]], "relaxed_in": "r²SCAN+rVV10", "starting_structure": "a measured one from the Crystallography Open Database"}, "ground_state": {"method": "r²SCAN+rVV10", "program": "dft", "energy_above_hull_meV_per_atom": 160, "magnetic_order": "ferromagnetic", "kind_of_order_is_decided_in_this_method": false}, "notes_on_the_results": {"notes": ["In 10²¹ V/m², Vzz comes out as −5.69 (asymmetry 0.85) at Eu. That isn't given as a value, since the f shell isn't half full, and this calculation can't be relied on for which of its orbitals are filled.", "By Löwdin's projections, N1's p orbital along the axis of Vzz holds 1.54 electrons, and the two across it 1.16 each on average; N2's p orbital along the axis of Vzz holds 1.54 electrons, and the two across it 1.17 each on average. These counts move charge from anions to cations, so they compare only between sites with like neighbours, and to about 0.03 electron. In our tests such counts followed large changes of a gradient, but not always those of about 10%.", "Where the asymmetry is near 1, Vzz's sign and axis say little.", "The remaining notes are on the crystal's structure and ground state.", "The crystal's relaxation moved far from the starting structure.", "Its volume ends 6% smaller than in the measured structure from which it began. The calculation leaves out thermal and zero-point expansion.", "Its Eu has a moment of about 6 μB, which marks it as trivalent, or nearly so. The real trivalent ion has no moment in its ground state, since its orbital moment, which is left out here, cancels its spin. r²SCAN+rVV10 also puts its one empty majority-spin 4f level at or just above the Fermi level, which closes any real gap or makes it far too narrow.", "The magnetic order is undecided, since the lowest states are too close to rank with confidence."]}, "run_times": {"this_property": ["r²SCAN+rVV10 single point with electric field gradients (78 atoms, 64 k-points, spin-polarised): 8.3 min on 16 vCPUs (AMD EPYC).", "r²SCAN+rVV10 single point (78 atoms, 64 k-points, spin-polarised): 11 min on 16 vCPUs (AMD EPYC).", "Together these used 5.1 vCPU-hours."]}}